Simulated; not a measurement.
{"formula": "WOBr4", "space_group": "I4", "property": "point defect", "of": {"defect": "S on Br's site"}, "method": {"name": "HSE06 supercell at one k-point, with the atoms held where r²SCAN+rVV10 left them after a search in PBEsol, and corrected for its size", "program": "VASP 6.6.1, with our DFT code for the band gap and the permittivities, and pydefect 0.10.1 for the correction"}, "notes": ["Charges from +3 to −1 were calculated, in a supercell of 48 atoms whose images lie 11.9 Å apart. There, at one mean-value k-point, away from Γ, VASP relaxed 15 defect structures with PBEsol, and then, with r²SCAN+rVV10, the best at each charge that the defect held. A relaxation stops, often at its first step in the second functional, once it is predicted to gain under 4 meV more in the first or 8 meV in the second, and that gain is counted. One that runs out of steps may have up to 50 meV left. The size correction (after Kumagai and Oba) uses a static permittivity of 8.2 to 9.4 by axis.", "The remaining notes are on the crystal's structure and ground state.", "The gap of a halide in r²SCAN+rVV10 is typically 25 to 35% too narrow, by our tests.", "With spin–orbit coupling a gap in r²SCAN+rVV10 is usually too narrow, so it needn't be nearer the real one than the gap without."], "caution": "Some of these results are doubtful; see the notes after them.", "values": {"host_band_gap_eV": 1.8, "stable_charges": [3, 1, -1], "further_charges_may_be_stable": true, "transition_levels": [{"charges": "+3/+1", "above_valence_band_eV": 0.19, "below_conduction_band_eV": 1.61}, {"charges": "+1/-1", "above_valence_band_eV": 1.23, "below_conduction_band_eV": 0.57}]}, "structure": {"cell": {"a": 9.03, "c": 3.85}, "sites": [["W", "2a", 0, 0, 0], ["O", "2a", 0, 0, 0.4557], ["Br", "8c", 0.0715, 0.7388, 0.9377]], "relaxed_in": "r²SCAN+rVV10", "starting_structure": "a calculated one from the Materials Project"}, "ground_state": {"method": "r²SCAN+rVV10", "program": "our DFT code", "energy_above_hull_meV_per_atom": 0, "magnetic_order": "none"}, "notes_on_the_results": {"notes": ["VASP then ran HSE06 on six of the defect's structures and on the perfect cell, with the atoms held. Those are the states that were stable in r²SCAN or might become so, and the hybrid hasn't tested any other charge. The valence-band top is the perfect cell's highest level, moved by r²SCAN's step from its k-point to the true top, and the gap of 1.8 eV is HSE06's by our DFT code. These values leave out spin–orbit coupling, which narrows the ground state's gap by 0.21 eV.", "As the Fermi level rises through the gap, the defect's charge goes from +3 to +1, then −1. (+3/+1) lies 0.19 eV above the valence-band top and 1.61 eV below the conduction-band bottom. It takes more than one electron at once (negative U), and there the charge +2 lies 0.19 eV higher. (+1/−1) lies 1.23 eV above the valence-band top and 0.57 eV below the conduction-band bottom. It takes more than one electron at once, but there the charge 0 lies 0.07 eV higher, so near that a negative U isn't shown.", "Counting from the valence-band top, the study from r²SCAN+rVV10's energies, in the same gap, has (+3/+1) at 0.11 eV; (+1/−1) at 1.06 eV.", "At a charge of −1, it has 1 W at 2.13 Å, where Br had 1 W at 2.46 Å. At a charge of +1, it has 1 Br at 2.21 Å and 1 W at 2.34 Å, where Br had 1 W at 2.46 Å, and lies 1.2 Å off the site. At a charge of +3, it has 2 Br at 2.16 to 2.37 Å and 1 W at 2.54 Å, where Br had 1 W at 2.46 Å, and lies 2.0 Å off the site, and 2 Br atoms have moved 0.9 to 1.0 Å off their sites, and two Br have formed a bond of 2.71 Å.", "That near the valence-band top, and at so high a charge, (+3/+1) may not lie in the gap at all, given the error of the correction for the cell's size.", "At a charge of +3 it has moved so far that it is really an interstitial beside a vacancy. Only the nearest neighbours are listed, so longer bonds may be left out.", "In the study in r²SCAN, the last hole at a charge of +3 is bound hardly more deeply, if at all, than one that traps itself in the perfect crystal, which gains 0.31 eV with its self-interaction avoided. So it may belong or pass to the host, and that charge may not be stable."], "on_the_method": {"known_error": "Only two deep acceptors' levels were checked, which were 0.06 and 0.13 eV deeper than measured."}}, "run_times": {"this_property": ["Our DFT code, r²SCAN single point, 2 runs (6 atoms): 5 s (81 k-points) and 14 s (320 k-points) on 4 vCPUs (AMD EPYC).", "Our DFT code, r²SCAN single point with band energies, 2 runs (6 atoms, 81 k-points): 7 s (bands at 18 k-points) and 14 s (bands at 79 k-points) on 4 vCPUs (AMD EPYC).", "Our DFT code, HSE06 single point with band energies (6 atoms, 162 k-points, bands at 1 k-point): 37 s on 16 vCPUs (AMD EPYC).", "Our DFT code, r²SCAN single point with band energies (6 atoms, 192 k-points, bands at 4 k-points): 12 s on 4 vCPUs (Intel Xeon).", "Our DFT code, r²SCAN DFPT Γ-point phonons, permittivity and Born charges with their ground state (6 atoms, 160 k-points, further k-points of its own for the field's response): 20 s on 16 vCPUs (Intel Xeon).", "pydefect, finite-size charge corrections, 23 runs: 2 to 4 s each on 4 vCPUs, summing to 51 s.", "Its runs, timed or not, include those on the perfect crystal, and the semilocal search for the defect's structures."]}}